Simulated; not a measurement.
{"formula": "RhPdAl2", "space_group": "P4/mmm", "property": "optical response and colour of a metal", "method": {"name": "r²SCAN", "program": "dft", "known_error": "In our tests on 21 metals, its reflectance near 633 nm missed the measured one by 4 percentage points in the median, but by 19 to 28 in copper, TiN and AuAl₂, and in an earlier test by 38 in VN."}, "notes": ["The spectrum is that of independent particles, without local fields or spin–orbit coupling. The free electrons' damping isn't calculated, but taken as 0.1 eV. The transitions between bands are smeared by 0.1 eV, and their lifetimes, which would smooth peaks and dips, are left out.", "A reflectance is a flat surface's at normal incidence, and the colour is that of its mirror reflection in daylight. They and ε are means over polarisations. The film is free-standing and has that mean ε, and the sunlight is AM1.5G. The sphere is far smaller than the wavelength, and a value for a range is a mean over photon energy. The dip is the lowest clear local minimum from 390 to 750 nm, and its place is only rough.", "The lowest plasmon is taken as the first energy at which ε₁ rises through zero with an ε₂ under 2, or under 5 if that zero is sharp. The strongest peak of energy loss can lie far higher. Over 8 eV ε₁ often grazes zero, so the plasmon can be many eV wide, and another zero could have counted. Its energy hasn't been tested against measurement."], "structure": {"cell": {"a": 2.948, "c": 6.322}, "sites": [["Rh", "1a", 0, 0, 0], ["Pd", "1b", 0, 0, 0.5], ["Al", "2h", 0.5, 0.5, 0.2413]], "relaxed_in": "r²SCAN", "starting_structure": "a calculated one from the Alexandria database"}, "values": {"unscreened_plasma_energy_of_free_electrons_eV": 5.93, "least_unscreened_plasma_energy_over_polarisations_eV": 5.07, "polarisation_of_plasmon_and_onset": "along c", "lowest_plasmon_eV": 19.52, "interband_onset_eV": null, "reflectance_percent": {"450 nm": 30, "550 nm": 46, "633 nm": 54, "650 nm": 56}, "permittivity_at_633_nm": {"ε1": -4.2, "ε2": 7.6}, "dip_in_reflectance": {"wavelength_nm": 420, "reflectance_percent": 29}, "interband_ε2": {"0.5 eV": 74, "0.75 eV": 29, "1 eV": 15, "1.25 eV": 9.8, "1.5 eV": 6.7, "2 eV": 7.1, "3 eV": 6.7, "5 eV": 5.5}, "plasmonic_quality_−ε1/ε2_at_633_nm": 0.55, "colour_CIELAB": {"L*": 74, "a*": 2, "b*": 19, "C*": 19}, "sunlight_absorbed_by_an_opaque_piece_percent": 37, "daylight_through_a_10_nm_film_percent": 51, "width_of_hyperbolic_range_eV": 0.0, "absorption_of_a_small_sphere_in_water_um2_per_um3": {"400 to 700 nm": 27, "700 to 1350 nm": 7.2}, "mean_interband_ε2_from_800_to_2500_nm": 21}, "ground_state": {"method": "r²SCAN", "program": "dft", "energy_above_hull_meV_per_atom": 39, "magnetic_order": "none"}, "notes_on_the_results": {"notes": ["The free electrons' plasma energy is 5.93 eV (5.1 across c and 7.4 along c). The plasmon is given for light polarised along c, where the crystal conducts best. That polarisation's ε₁ first rises through zero at 2.70 eV, but with an ε₂ of 4.5 that is too damped to count as a plasmon. With such a loss a zero counts only if its width is under a fifth of its energy, and this one's width is 0.83 eV. The lowest zero that is sharp, or has little loss, is the plasmon at 19.52 eV.", "Up to 8 eV, the mean ε₂ of the transitions between bands has local peaks of 9.6 at 3.5 eV and 7.6 at 6.1 eV. For light polarised along c, the ε₂ of the transitions between bands is already over 1 at 0.3 eV, the lowest energy that is looked at, so no onset is given. A clear window, in which it stays under 1 just above the plasmon, is looked for only where the plasmon lies under 5 eV.", "At 633 nm, by axis, ε is −1.3 + 8.7i across c and −9.9 + 5.4i along c. Depending on the polarisation, it reflects 43% across c and 76% along c, a contrast of 33 points.", "Between 0.5 and 5 eV, a small sphere of it in water absorbs with its most prominent peak at 2.40 eV, where its cross-section for each volume is 36 μm² per μm³ and ε is −3.5 + 4.5i for the polarisation that absorbs most. By 5 eV that cross-section has risen further, to 56. The sphere's plasmon needs ε₁ near −3.5 and a small ε₂.", "From 4.25 eV to 5.00 eV, ε₁ is negative for one polarisation and positive for another, and that is the widest of several such stretches. But to count as hyperbolic it has to be larger in size than ε₂ in both, and no such range is 0.05 eV wide. Within that stretch it comes nearest at 4.58 eV, where ε is 0.86 + 6.6i across c and −0.92 + 6.9i along c."]}, "run_times": {"this_property": ["r²SCAN single point with independent-particle optics (4 atoms, 1,152 k-points, 49 bands, k·p interpolation between the k-points): 19 s on 4 vCPUs (AMD EPYC)."]}}